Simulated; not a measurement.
{"formula": "Rb2KAsO4", "space_group": "I-42m", "property": "Bader charges", "method": {"name": "r²SCAN, with Bader's analysis of the density", "program": "our DFT code", "known_error": "In our tests on over 100 crystals, our DFT code's and VASP's mean charges of an element differed by 0.01 e in the median, and by about 0.3 e at most, in perchlorates, where our DFT code's match a calculation with all the electrons."}, "notes": ["A Bader charge is not an oxidation state: in a salt it's usually smaller, and in an alloy it also counts how the atoms share the space.", "Our own script averages the atoms' charges, and gives any maximum of the density on a bond between two like atoms of a non-metal or metalloid to those atoms.", "The remaining notes are on the crystal's structure and ground state.", "The gap in r²SCAN is typically 20 to 30% too narrow, by our tests."], "values": {"mean_charges_e": {"Rb": 0.86, "K": 0.87, "As": 2.74, "O": -1.33}, "mean_basin_volumes_Å3": {"Rb": 26.6, "K": 23.1, "As": 8.3, "O": 20.0}}, "structure": {"cell": {"a": 6.866, "c": 6.98}, "sites": [["Rb", "4d", 0, 0.5, 0.25], ["K", "2a", 0, 0, 0], ["As", "2b", 0, 0, 0.5], ["O", "8i", 0.1426, 0.1426, 0.3582]], "relaxed_in": "r²SCAN", "starting_structure": "a calculated one from the Open Quantum Materials Database"}, "ground_state": {"method": "r²SCAN", "program": "our DFT code", "energy_above_hull_meV_per_atom": 86, "magnetic_order": "none"}, "run_times": {"this_property": ["Our DFT code, r²SCAN single point with Bader charges (8 atoms, 256 k-points): 13 s on 4 vCPUs (Intel Xeon)."]}}